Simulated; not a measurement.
{"formula": "TlNiNpS3", "space_group": "P2_1/m", "property": "Bader charges", "method": {"name": "r²SCAN, with Bader's analysis of the density", "program": "our DFT code", "known_error": "In our tests on over 100 crystals, our DFT code's and VASP's mean charges of an element differed by 0.01 e in the median, and by about 0.3 e at most, in perchlorates, where our DFT code's match a calculation with all the electrons."}, "notes": ["Sites are numbered by element in the order of the structure's list, and are given only where an element's atoms differ by 0.05 e or more.", "A Bader charge is not an oxidation state: in a salt it's usually smaller, and in an alloy it also counts how the atoms share the space.", "Our own script averages the atoms' charges, and gives any maximum of the density on a bond between two like atoms of a non-metal or metalloid to those atoms.", "Electrons between the atoms, as in an electride, count as an atom's unless the density has a maximum there.", "The values leave out spin–orbit coupling.", "The remaining notes are on the crystal's structure and ground state.", "A partly filled 5f shell has several states in r²SCAN, and a calculation can end in one that is up to 0.1 eV per atom above the lowest, with another gap and another ranking of the magnetic orders.", "The ground state's moments on neptunium are the spins alone, without the orbital moments that spin–orbit coupling brings. The real moments on neptunium, and their order, may be quite different, or they may vanish.", "r²SCAN puts the filled 5f levels of neptunium too high and the empty ones too low, which can close a gap.", "Without a U, r²SCAN can turn an insulating sulfide or selenide with moments into a metal, as r²SCAN did GaV₄S₈ in our tests, though most such metals had no gap in HSE06 either.", "r²SCAN can give a metal moments that are too large, or that the real one lacks, and can choose the wrong order."], "caution": "The crystal's structure or ground state is in some doubt; see the notes after the results.", "values": {"mean_charges_e": {"Tl": 0.67, "Ni": 0.55, "Np": 1.94, "S": -1.05}, "charges_of_unlike_sites_e": {"S1": -1.07, "S2": -1.16, "S3": -0.93}, "mean_basin_volumes_Å3": {"Tl": 30.5, "Ni": 12.4, "Np": 19.7, "S": 27.8}}, "structure": {"cell": {"a": 8.848, "b": 3.98, "c": 8.956, "beta": 106.46}, "sites": [["Tl", "2e", 0.1891, 0.25, 0.2259], ["Ni", "2e", 0.0794, 0.25, 0.5885], ["Np", "2e", 0.6741, 0.25, 0.163], ["S", "2e", 0.1216, 0.25, 0.8524], ["S", "2e", 0.5472, 0.25, 0.8441], ["S", "2e", 0.8176, 0.25, 0.4677]], "relaxed_in": "r²SCAN", "starting_structure": "a calculated one from the Alexandria database"}, "ground_state": {"method": "r²SCAN", "program": "our DFT code", "energy_above_hull_meV_per_atom": 31, "magnetic_order": "antiferromagnetic", "kind_of_order_is_decided_in_this_method": false}, "notes_on_the_results": {"notes": ["The basins leave out 3% of the cell, where the density is under 0.001 electrons per bohr³.", "The remaining notes are on the crystal's structure and ground state.", "The magnetic order is undecided, since the lowest states are too close to rank with confidence.", "Spin–orbit coupling takes the ground state's density of states at the Fermi level from 0.20 to 0.26 per eV per atom."]}, "run_times": {"this_property": ["Our DFT code, r²SCAN single point with Bader charges (24 atoms, 162 k-points, spin-polarised): 29 min on 16 vCPUs (Intel Xeon)."]}}